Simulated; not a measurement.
{"formula": "WS2", "space_group": "R3m", "property": "point defect", "of": {"defect": "F on S's site", "site": ["S", "3a", 0, 0, 0.4168]}, "method": {"name": "HSE06 supercell at one k-point, with the atoms held where r²SCAN+rVV10 left them after a search in PBEsol, and corrected for its size", "program": "VASP 6.6.1, with our DFT code for the band gap and the permittivities, our DFT code for the step to the valence-band top, and pydefect 0.10.1 for the correction", "known_error": "Twenty donors' levels were 0.13 eV from measured ones on average, but the eight deeper than 0.1 eV were 0.3 off and the worst 1.2. Any check of this hybrid's levels against measurement, here or in the notes, used r²SCAN's step from the supercell's highest filled level to the valence-band top. None was repeated with the hybrid's own step, which is used here. That step is calculated in our DFT code, and is taken to be the same in VASP."}, "notes": ["Charges from +1 to −3 were calculated, in a supercell of 48 atoms whose images lie 9.6 Å apart. There, at one mean-value k-point, away from Γ, VASP relaxed 15 defect structures with PBEsol, and then, with r²SCAN+rVV10, the best at each charge that the defect held. A relaxation stops, often at its first step in the second functional, once it is predicted to gain under 4 meV more in the first or 8 meV in the second, and that gain is counted. One that runs out of steps may have up to 50 meV left. The size correction (after Kumagai and Oba) uses a static permittivity of 5.5 to 13.4 by axis. Of two sites it is on the one that is lowest at a charge of +1, by 0.00 eV in PBEsol. Its other charges were started only there, and on another site its levels may differ.", "Only the nearest neighbours are listed, so longer bonds may be left out.", "The remaining notes are on the crystal's structure and ground state.", "The gap in r²SCAN+rVV10 is typically 20 to 30% too narrow, by our tests.", "With spin–orbit coupling a gap in r²SCAN+rVV10 is usually too narrow, so it needn't be nearer the real one than the gap without."], "structure": {"cell": {"a": 3.172, "c": 18.714}, "sites": [["W", "3a", 0, 0, 0], ["S", "3a", 0, 0, 0.2499], ["S", "3a", 0, 0, 0.4168]], "relaxed_in": "r²SCAN+rVV10", "starting_structure": "a measured one from the Crystallography Open Database"}, "values": {"host_band_gap_eV": 1.61, "stable_charges": [1, 0, -1], "transition_levels": [{"charges": "+1/0", "above_valence_band_eV": 0.73, "below_conduction_band_eV": 0.88}, {"charges": "0/-1", "above_valence_band_eV": 1.31, "below_conduction_band_eV": 0.3}]}, "ground_state": {"method": "r²SCAN+rVV10", "program": "our DFT code", "energy_above_hull_meV_per_atom": 0, "magnetic_order": "none"}, "notes_on_the_results": {"notes": ["VASP then ran HSE06 on four of the defect's structures and on the perfect cell, with the atoms held. Those are the states that were stable in r²SCAN or might become so, and the hybrid hasn't tested any other charge. The valence-band top is the perfect cell's highest level, moved by HSE06's own step from its k-point to the true top, and the gap of 1.6 eV is HSE06's by our DFT code. These values leave out spin–orbit coupling, which narrows the ground state's gap by 0.13 eV. The step from the perfect cell's highest filled level to the valence-band top is 0.62 eV, by two HSE06 runs in our DFT code on r²SCAN+rVV10's structures: the perfect supercell at its one k-point, and the crystal's own cell on a k-mesh. Having only one k-point shifts that level, usually downwards through the exact exchange, and counting the step from it cancels that error.", "As the Fermi level rises through the gap, the defect's charge goes from +1 to 0, then −1. (+1/0) lies 0.73 eV above the valence-band top and 0.88 eV below the conduction-band bottom. (0/−1) lies 1.31 eV above the valence-band top and 0.30 eV below the conduction-band bottom.", "Counting from the valence-band top, the study from r²SCAN+rVV10's energies, in the same gap, has (+1/0) at 0.79 eV; (0/−1) at 1.25 eV.", "At a charge of +1, it has 3 W at 2.22 Å, where S had 3 W at 2.41 Å, and lies 0.3 Å off the site. At a charge of 0, with one unpaired electron and 68% of the atoms' spin on one W, it has 2 W at 2.16 Å, where S had 3 W at 2.41 Å, and lies 0.4 Å off the site. At a charge of −1, it has 2 W at 2.18 Å, where S had 3 W at 2.41 Å, and lies 0.5 Å off the site."]}, "run_times": {"this_property": ["Our DFT code, r²SCAN single point, 2 runs (3 atoms): 2 s (196 k-points) and 3 s (722 k-points) on 4 vCPUs (AMD EPYC).", "Our DFT code, r²SCAN single point with band energies, 3 runs (3 atoms): from 3 s (196 k-points, bands at 37 k-points) to 4 s (196 k-points, bands at 151 k-points) on 4 vCPUs (AMD EPYC), summing to 10 s.", "Our DFT code, HSE06 single point with band energies (3 atoms, 432 k-points, bands at 2 k-points): 15 s on 16 vCPUs (AMD EPYC).", "Our DFT code, r²SCAN DFPT Γ-point phonons, permittivity and Born charges with their ground state (3 atoms, 338 k-points, further k-points of its own for the field's response): 11 s on 4 vCPUs (AMD EPYC).", "pydefect, finite-size charge corrections, 19 runs: 1 to 3 s each on 4 vCPUs (AMD EPYC), summing to 39 s.", "Our DFT code, HSE06 single point of the perfect supercell for the step to the valence-band top (48 atoms, 1 k-point): 55 s on 16 vCPUs (Intel Xeon).", "Our DFT code, HSE06 single point with band edges for the step to the valence-band top (3 atoms, 324 k-points): 8 s on 16 vCPUs (Intel Xeon).", "Its runs, timed or not, include those on the perfect crystal, and the semilocal search for the defect's structures."]}}